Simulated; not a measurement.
{"formula": "CuZn2AlSe4", "space_group": "I-42m", "property": "point defect", "of": {"defect": "interstitial H"}, "method": {"name": "r²SCAN supercell at one k-point, searched from several starting structures in PBEsol, corrected for its size, and set against HSE06's band edges", "program": "VASP 6.6.1, with our DFT code for the band edges and the permittivity, and pydefect 0.10.1 for the correction", "known_error": "Hydrogen's levels were 0.07 eV from measured ones on average in eight semiconductors; formation energies were 0.5 eV off for Schottky and Frenkel pairs, nearly all in halides, and a like calculation of neutral oxygen vacancies was 0.8 eV off."}, "notes": ["Charges from +1 to −1 were calculated, in a supercell of 48 atoms whose images lie 10.5 Å apart. There, at one mean-value k-point, away from Γ, VASP relaxed ten defect structures with PBEsol, and then, with r²SCAN, the best at each charge that the defect held. A relaxation stops, often at its first step in the second functional, once it is predicted to gain under 4 meV more in the first or 8 meV in the second, and that gain is counted. One that runs out of steps may have up to 50 meV left. The size correction (after Kumagai and Oba) uses a static permittivity of 9.3.", "H₂ is taken as no richer than at 1000 K and 1 bar, and all else is at 0 K.", "Only its likeliest places were calculated, so a lower one may have been missed. Only the nearest neighbours are listed, so longer bonds may be left out.", "The remaining notes are on the crystal's structure and ground state.", "r²SCAN puts Cu's and Ag's filled d levels too high, so such a compound's gap is typically 0.6 to 1.1 eV too narrow, and can close."], "structure": {"cell": {"a": 5.633, "c": 11.182}, "sites": [["Cu", "2a", 0, 0, 0], ["Zn", "4d", 0, 0.5, 0.25], ["Al", "2b", 0, 0, 0.5], ["Se", "8i", 0.2485, 0.2485, 0.3781]], "relaxed_in": "r²SCAN", "starting_structure": "a calculated one, made by putting other elements into a structure from the Materials Project or the Crystallography Open Database and relaxing it with the learned potential PET-OMat"}, "values": {"host_band_gap_eV": 2.24, "stable_charges": [1, -1], "transition_levels": [{"charges": "+1/-1", "above_valence_band_eV": 1.27, "below_conduction_band_eV": 0.97}], "formation_energy_with_fermi_level_at_valence_band_top_eV": {"+1": 0.87, "0": 2.27, "-1": 3.41}, "formation_energy_with_fermi_level_in_mid_gap_eV": 1.99, "growth_for_these_energies": {"favours_the_defect": "most", "chemical_potentials_from_elements_at_0_K_eV": {"H": -0.71}, "in_equilibrium_with": ["H₂ gas at 1000 K and 1 bar"]}}, "ground_state": {"method": "r²SCAN", "program": "our DFT code", "energy_above_hull_meV_per_atom": 0, "magnetic_order": "none"}, "notes_on_the_results": {"notes": ["Aligned by the mean electrostatic potential, HSE06's valence-band top lies 0.62 eV below r²SCAN's, and its conduction-band bottom 0.15 eV above r²SCAN's, whose gap is 1.47 eV with the supercell's settings. Unless it is said below, a deep level stays put while those edges move, so its depth changes by that edge's shift.", "The level (+1/−1) takes more than one electron at once (negative U), and there the charge 0 lies 0.13 eV higher.", "At a charge of +1, it has 1 Se at 1.56 Å and 1 Cu at 1.78 Å. At a charge of −1, it has 1 Al at 1.67 Å.", "At a charge of −1 the defect can capture a hole from the valence-band top, which frees 1.14 eV. Its luminescence isn't settled, since with the atoms held the charge of 0 didn't stay on the defect, so these numbers are only for information. The atoms then move, by 7.3 amu^½ Å in mass-weighted distance, and give 0.55 eV to phonons, so the emission peaks at 0.59 eV. Of that relaxation, 0.05 eV is the correction for the cell's size, mostly for the ions' polarisation beyond it. The motion and its forces are only those within the cell. By the forces that set off that motion, the phonons' mean energy is 5 meV, and so the Huang–Rhys factor is 110. That makes the band 0.12 eV wide at half its height in the cold, and 0.40 eV at 300 K. The two states' parabolas cross 0.16 eV up, which is the classical barrier to capture without light. Any error in HSE06's gap passes into these energies. This capture is at the level (0/−1), 1.14 eV above the valence-band top and 1.10 eV below the conduction-band bottom. That isn't among the levels above, since the state at a charge of 0 misses being stable by 0.13 eV where it comes nearest. In that state, with one unpaired electron and 44% of the atoms' spin on one Cu, it has 1 Cu at 1.61 Å."]}, "run_times": {"this_property": ["Our DFT code, r²SCAN single point (8 atoms, 75 k-points): 11 s on 4 vCPUs (AMD EPYC).", "Our DFT code, HSE06 single point (8 atoms, 75 k-points): 30 s on 16 vCPUs (AMD EPYC).", "Our DFT code, r²SCAN single point with band energies (8 atoms, 5×5×5 k-mesh, bands at 4 k-points): 12 s on 4 vCPUs (AMD EPYC).", "Our DFT code, r²SCAN DFPT Γ-point phonons, permittivity and Born charges with their ground state (8 atoms, 147 k-points, further k-points of its own for the field's response): 46 s on 16 vCPUs (AMD EPYC).", "pydefect, finite-size charge corrections, 11 runs: 2 to 3 s each on 4 vCPUs (AMD EPYC), summing to 24 s.", "Its runs, timed or not, include those on the perfect crystal, and any on an element, but not those behind its hull of competing phases."]}}